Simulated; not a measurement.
{"formula": "Sr2AlSbO6", "space_group": "Fm-3m", "property": "surface energy and band edges", "of": {"face": "(1 0 0)", "terminations": ["AlSbO4, with Sr2O2 at 1.94 Å beneath it as cut", "Sr2O2, with AlSbO4 at 1.94 Å beneath it as cut"]}, "method": {"name": "r²SCAN on a slab, with HSE06 for the band edges that are marked so", "program": "dft", "known_error": "In our tests on ten faces, ionisation energies were on average 0.4 eV off in HSE06 and 0.8 in r²SCAN, and up to 1.1 and 1.7 too low (MgO), and seven faces' affinities 0.3 and 0.4 eV off on average, and up to 0.9 and 1.2; the surface energy is untested."}, "notes": ["The band edges are the crystal's own, and leave out the face's states in the gap, which either side may hold.", "The cut breaks 26.5 Sr–O (2.75 Å), 3.3 Al–O (1.91 Å) and 3.3 Sb–O (1.97 Å) bonds per nm², for the two new faces together.", "The slab's two sides differ, so its energy and stress are their means, and any pair of numbers is in the order of the terminations.", "The slab is bare and stoichiometric. A learned potential (PET-OMat) chose its cut and starting positions, from which r²SCAN relaxed it, with its middle held. A reconstruction may have been missed.", "The values leave out spin–orbit coupling.", "The remaining notes are on the crystal's structure and ground state.", "The gap in r²SCAN is typically 20 to 30% too narrow, by our tests."], "structure": {"cell": {"a": 7.771}, "sites": [["Sr", "8c", 0.25, 0.25, 0.25], ["Al", "4a", 0, 0, 0], ["Sb", "4b", 0.5, 0.5, 0.5], ["O", "24e", 0.2464, 0, 0]], "relaxed_in": "r²SCAN", "starting_structure": "a calculated one from the Open Quantum Materials Database", "slab": {"atoms": 50, "thickness_A": 19.4, "surface_cell": {"a": 5.5, "b": 5.5, "gamma": 90.0}}}, "values": {"mean_surface_energy_J_per_m2": 1.41, "ionisation_energy_eV": [6.12, 4.12], "electron_affinity_eV": [2.98, 0.98], "ionisation_energy_hse06_eV": [6.78, 4.84], "electron_affinity_hse06_eV": [2.65, 0.71], "filled_surface_states_above_valence_top_eV": 0.48, "empty_surface_states_below_conduction_bottom_eV": 1.47, "mean_tensile_surface_stress_averaged_over_directions_N_per_m": 2.7, "outer_atoms_move_out_from_slab_middle_A": [{"Al": -0.11, "Sb": -0.04, "O": 0.0}, {"O": 0.03, "Sr": -0.14}]}, "ground_state": {"method": "r²SCAN", "program": "dft", "energy_above_hull_meV_per_atom": 0, "magnetic_order": "none"}, "run_times": {"this_property": ["The learned potential PET-OMat, first guess at the structure, which DFT may not use (10 atoms): 8 s on 4 vCPUs (Intel Xeon).", "The learned potential PET-OMat, screening and relaxations of candidate slabs, 3 runs (at most 128 atoms): from 2.1 min (1 face) to 4.9 min (8 faces) on 16 vCPUs, summing to 9.5 min.", "r²SCAN single point, 8 runs: from 9 s (10 atoms, 112 k-points) to 76 s (10 atoms, 1,680 k-points) on 4 vCPUs (AMD EPYC), summing to 4.5 min.", "r²SCAN single point, 9 runs: from 12 s (20 atoms, 88 k-points) to 3.0 min (80 atoms, 60 k-points, cell with vacuum) on 16 vCPUs (AMD EPYC), summing to 8.7 min.", "r²SCAN relaxation in a fixed cell (30 atoms, 9 k-points, cell with vacuum, 5 steps): 31 s on 4 vCPUs (AMD EPYC).", "r²SCAN relaxation in a fixed cell, 5 runs (cell with vacuum): from 17 s (50 atoms, 9 k-points, 6 steps) to 81 s (160 atoms, 3 k-points, 9 steps) on 16 vCPUs (AMD EPYC), summing to 4.0 min.", "r²SCAN single point with band energies, 3 runs (cell with vacuum): from 30 s (50 atoms, 16 k-points, bands at 17 k-points) to 4.1 min (160 atoms, 8 k-points, bands at 13 k-points) on 16 vCPUs (AMD EPYC), summing to 7.0 min.", "r²SCAN single point with band energies (10 atoms, 4×4×4 k-mesh, bands at 1 k-point): 6 s on 4 vCPUs (AMD EPYC).", "HSE06 single point (10 atoms, 4×4×4 k-mesh): 8 s on 16 vCPUs (Intel Xeon).", "HSE06 single point, 3 runs (cell with vacuum): from 25 s (30 atoms, 9 k-points) to 2.4 min (100 atoms, 3 k-points) on 16 vCPUs (AMD EPYC), summing to 4.3 min.", "Together these used 9.3 vCPU-hours.", "These runs were for 4 cuts of its faces together."]}}